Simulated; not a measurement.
{"subject": "a clean grain boundary", "material": "Os (hcp)", "boundary": "(22-43)[1-100] symmetric tilt boundary", "method": "Plane-wave PAW DFT in our DFT code, at 0 K, without vibrations or spin–orbit coupling. The cell is a periodic bicrystal of 80 atoms, with two equivalent boundaries about 13 Å apart. r²SCAN relaxed its atoms (to 0.01 eV/Å, from a shaken start in place of the program's test for saddles) and its third vector, with the other two held at r²SCAN's bulk lattice. The boundary's energy is the bicrystal's excess over the perfect crystal, on the same k-points in the plane. The work of separation is the energy to part one boundary into two faces in the same repeat, so it has no plastic work and no larger reconstruction. The faces are as the cut leaves them, and may keep part of the boundary. r²SCAN relaxed the faces on a coarser mesh, and their energy is on the bicrystal's. The values in PBEsol and RPBE are single points on r²SCAN's structures, scaled evenly to each method's own bulk volume. The bicrystal's mesh has 78 k-points, a Gaussian smearing of 0.15 eV is extrapolated to none, and the smooth cutoff's middle is 540 eV in r²SCAN, 450 eV in PBEsol and 450 eV in RPBE. The search for lower electronic states was on for these energies.", "search": "Potentials only proposed the structures. 858 trials, many with annealing, varied the grains' slide and the boundary's number of atoms, in repeats of up to 2 coincidence cells. Most ran on the learned potential NEP89, and the learned potential PET-MAD ranked the best. The first two searches, which were independent, ended on the same energy. r²SCAN relaxed 5 candidates, and this is the lowest that ended soundly, or the simplest within 0.003 J/m² plus 0.7% of it. The cut is the weakest that the potential found among 61 flat and wavy ones, with the two weakest compared in r²SCAN.", "lab_check": "This sort missed its lab check, of clean boundaries in metals. The median of three of our higher-energy boundaries stood for a polycrystal. The energies were measured hot, and ours are at 0 K. Works of separation are unchecked.", "our_tests": "These are of samples from all our crystals. Of 62 boundaries searched again, about three times as long and from other seeds, 4 fell by 3 to 5% in energy and no other by over 1%. In 30, grains 1.7 times as thick changed the energy by 1.3% on average (at most 6.5%), and the excess volume by 0.03 Å (10% of its mean). Relaxing 13 again, with no symmetry and the program's own tolerances and test for saddles, left 12 within 0.5%, while one grain of the other transformed. On six, VASP's r²SCAN was within 3% of our DFT code's in the work of separation, and in the energy within 4%, or 0.003 J/m² for a twin of 0.02.", "geometry": {"relation": "The upper grain is the lower one turned by 180° about the boundary's normal.", "disorientation_deg": 51, "lower_grain's_directions": {"x": "[1-100]", "y": "[11-2-4]"}, "r²SCAN_lattice_constants_A": [2.738, 2.738, 4.318], "in_series": ["symmetric tilt about [1-100], at 129° (the tilt angle, which is 0° on (0001))", "twins by 180° about the boundary's normal"]}, "boundary_energy_J_m2": {"r²SCAN": 2.683, "PBEsol": 2.785, "RPBE": 2.468}, "work_of_separation_J_m2": {"r²SCAN": 5.7, "PBEsol": 6.01, "RPBE": 4.86}, "agreement": "The methods agree on the sign of the boundary's energy, and span 12% of r²SCAN's value. The methods agree on the sign of the work of separation, and span 20% of r²SCAN's value.", "r²SCAN_plain_faces": {"about": "r²SCAN relaxed the perfect crystal's slab, 14 Å thick or more and in its smallest repeat, at the flat cut on this plane that the potential found weakest. Where the grains' planes differ, it's the mean of their two slabs. The work to those faces is the work of that cleaving less the boundary's energy.", "work_of_cleaving_the_perfect_crystal_J_m2": 8.4, "work_of_separation_to_those_faces_J_m2": 5.72}, "r²SCAN_form": {"about": "A bond joins atoms within 3.28 Å. An atom is disturbed if its nearest shells, of twelve or more atoms, lie, as a root mean square, over a tenth of the shortest bond from their places in either grain. A hole's radius is the distance from its middle to the nearest nucleus. Counts are for one boundary.", "excess_volume_A3_per_A2": 0.33, "repeat_in_coincidence_cells": 1, "repeat's_area_A2": 45.3, "the_boundary's_plane_is": "no mirror or glide plane", "disturbed_atoms_per_nm2": 30.9, "net_bonds_missing_per_nm2": 17.6, "bonds_cut_in_separation_per_nm2": 41.9, "shortest_distances_A": {"bicrystal": {"Os–Os": 2.4}, "bulk": {"Os–Os": 2.68}}, "roomiest_hole's_radius_A": {"bicrystal": 2.18, "bulk": 1.91}}, "r²SCAN_sites": {"about": "The 12 most disturbed of the boundary's unlike sites, and then the bulk's.", "columns": ["element", "height_over_the_boundary_A", "in_each_repeat", "bonds", "shortest_bond_A", "mean_bond_A", "voronoi_volume_A3", "bader_charge_e"], "rows": [["Os", -0.13, 1, 10, 2.5, 2.63, 14.2, 0.0], ["Os", -0.21, 1, 12, 2.7, 2.8, 15.8, -0.05], ["Os", -0.69, 1, 10, 2.6, 2.81, 17.5, 0.02], ["Os", -0.19, 1, 12, 2.62, 2.73, 14.6, 0.0], ["Os", 1.78, 1, 9, 2.5, 2.66, 15.7, -0.02], ["Os", 1.0, 1, 11, 2.4, 2.68, 14.0, -0.02], ["Os", 1.13, 1, 11, 2.67, 2.8, 16.4, -0.03], ["Os", -1.53, 1, 11, 2.66, 2.75, 15.4, 0.01], ["Os", -1.48, 1, 11, 2.56, 2.7, 14.5, 0.0], ["Os", -1.39, 1, 11, 2.4, 2.65, 13.5, -0.02], ["Os", 1.09, 1, 11, 2.56, 2.7, 14.5, 0.02], ["Os", -2.08, 1, 11, 2.56, 2.69, 14.7, 0.03], ["Os", "bulk", null, 12, 2.68, 2.71, 14.0, 0.0]]}, "r²SCAN_other_forms": [{"repeat_in_coincidence_cells": 2, "boundary_energy_J_m2": 2.7, "excess_volume_A3_per_A2": 0.3}, {"repeat_in_coincidence_cells": 1, "boundary_energy_J_m2": 2.811, "excess_volume_A3_per_A2": 0.33}], "r²SCAN_structure": {"about": "The relaxed bicrystal, in Cartesian Å. One boundary lies at z = 12.69, and the other at about 0.", "cell": [[4.742, 0.0, 0.0], [2.371, 9.562, 0.0], [0.0, 0.0, 25.389]], "atoms": ["Os 2.74 3.39 1.00", "Os 1.95 5.96 1.09", "Os 2.80 8.57 1.13", "Os 4.29 1.45 1.78", "Os 5.16 4.08 2.10", "Os 4.31 6.62 2.17", "Os 5.10 9.08 2.47", "Os 1.93 2.04 3.00", "Os 2.77 4.67 3.28", "Os 1.96 7.20 3.47", "Os 0.39 0.11 3.85", "Os 4.32 2.67 4.18", "Os 5.13 5.23 4.48", "Os 4.34 7.76 4.73", "Os 2.76 0.70 5.08", "Os 1.96 3.25 5.39", "Os 2.75 5.83 5.69", "Os 6.71 8.36 6.01", "Os 0.39 1.30 6.32", "Os 4.33 3.84 6.62", "Os 5.12 6.40 6.92", "Os 4.33 8.94 7.24", "Os 2.75 1.90 7.57", "Os 1.96 4.43 7.84", "Os 2.75 7.00 8.16", "Os 6.71 9.54 8.49", "Os 5.13 2.46 8.82", "Os 4.32 4.98 9.02", "Os 5.13 7.62 9.37", "Os 1.96 0.55 9.82", "Os 2.79 3.02 10.12", "Os 1.93 5.58 10.24", "Os 2.74 8.19 10.61", "Os 4.33 1.11 11.16", "Os 5.16 3.67 11.22", "Os 4.29 6.21 11.30", "Os 5.06 8.73 12.01", "Os 1.96 1.73 12.48", "Os 2.79 4.29 12.51", "Os 1.92 6.76 12.57", "Os 4.37 6.17 13.70", "Os 5.16 3.60 13.78", "Os 4.31 0.99 13.83", "Os 2.82 8.11 14.47", "Os 1.96 5.48 14.80", "Os 2.81 2.94 14.86", "Os 2.02 0.48 15.17", "Os 5.18 7.52 15.69", "Os 4.35 4.89 15.98", "Os 5.15 2.36 16.17", "Os 6.72 9.45 16.54", "Os 2.79 6.89 16.87", "Os 1.98 4.33 17.17", "Os 2.77 1.80 17.42", "Os 4.35 8.86 17.78", "Os 5.16 6.31 18.08", "Os 4.36 3.73 18.39", "Os 0.41 1.21 18.70", "Os 6.73 8.26 19.01", "Os 2.78 5.73 19.31", "Os 1.99 3.16 19.62", "Os 2.78 0.63 19.94", "Os 4.36 7.66 20.26", "Os 5.16 5.13 20.54", "Os 4.36 2.57 20.86", "Os 0.41 0.02 21.19", "Os 1.99 7.10 21.52", "Os 2.79 4.58 21.72", "Os 1.99 1.94 22.06", "Os 5.15 9.01 22.52", "Os 4.32 6.54 22.81", "Os 5.18 3.98 22.93", "Os 4.38 1.37 23.31", "Os 2.79 8.45 23.85", "Os 1.95 5.90 23.91", "Os 2.83 3.35 24.00", "Os 2.05 0.83 24.70", "Os 5.16 7.84 25.18", "Os 4.32 5.27 25.20", "Os 5.19 2.80 25.26"]}, "run_times": ["search for the boundary's low forms, on the learned potential NEP89 (in LAMMPS) and the learned potential PET-MAD, 2 runs: 320 to 367 s each on 16 vCPUs (Intel Xeon).", "r²SCAN relaxation of the bulk, in our DFT code (2 atoms): 34 s on 16 vCPUs (AMD EPYC).", "r²SCAN relaxation of one form of the boundary, with single points of it and of the perfect crystal, in our DFT code, 3 runs (78 to 80 atoms): 526 to 599 s each on 16 vCPUs (AMD EPYC).", "r²SCAN relaxation of one form of the boundary, with single points of it and of the perfect crystal, in our DFT code (154 atoms): 528 s on 32 vCPUs (AMD EPYC).", "r²SCAN relaxation of one form of the boundary, with single points of it and of the perfect crystal, in our DFT code (158 atoms): 47 s on one H100.", "r²SCAN single points of the bicrystal and the perfect crystal, in our DFT code, 3 runs (78 to 154 atoms): 54 to 133 s each on one H100.", "search for the weakest cut, on the learned potential PET-MAD (80 atoms): 84 s on 16 vCPUs (AMD EPYC).", "r²SCAN relaxation and single point of the cleaved cell, in our DFT code, 3 runs (46 to 80 atoms): 33 to 183 s each on one H100.", "PBEsol relaxation of the bulk, in our DFT code (2 atoms): 21 s on 16 vCPUs (AMD EPYC).", "PBEsol single points of the bicrystal and the perfect crystal, in our DFT code (80 atoms): 31 s on one H100.", "PBEsol single point of the cleaved cell, in our DFT code (80 atoms): 40 s on one H100.", "RPBE relaxation of the bulk, in our DFT code (2 atoms): 18 s on 16 vCPUs (AMD EPYC).", "RPBE single points of the bicrystal and the perfect crystal, in our DFT code (80 atoms): 32 s on one H100.", "RPBE single point of the cleaved cell, in our DFT code (80 atoms): 33 s on one H100.", "search for the perfect crystal's weakest flat cut, on the learned potential PET-MAD (46 atoms): 25 s on 8 vCPUs (AMD EPYC)."]}